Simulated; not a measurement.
{"formula": "Na4ZnNp3N8", "space_group": "R-3m", "property": "band gap", "method": {"name": "HSE06, without phonons or spin–orbit coupling", "program": "dft", "known_error": "We have no test on such magnets, and in our tests on four magnetic dioxides of actinides HSE06 missed the measured gap by 0.3 eV on average."}, "notes": ["Whether the gap is direct is left open, since the calculated cell is nearly 4 copies of a smaller one, whose bands it folds together.", "Spin–orbit coupling, which is left out, splits a partly filled f shell, and may change this gap markedly.", "The remaining notes are on the crystal's structure and ground state.", "One of its competing phases is an azide, and r²SCAN makes azides too stable beside N₂. So an azide can seem stable though the real one would release energy by giving off N₂.", "A partly filled 5f shell has several states in r²SCAN, and a calculation can end in one that is up to 0.1 eV per atom above the lowest, with another gap and another ranking of the magnetic orders.", "The ground state's moments on neptunium are the spins alone, without the orbital moments that spin–orbit coupling brings. The real moments on neptunium, and their order, may be quite different, or they may vanish.", "r²SCAN puts the filled 5f levels of neptunium too high and the empty ones too low, so the real gap may be much wider than r²SCAN's.", "r²SCAN can choose the wrong magnetic order, or give one to a crystal that really has none."], "caution": "The crystal's structure or ground state is in some doubt; see the notes after the results.", "values": {"band_gap_eV": 1.93, "gap_type": null, "least_direct_gap_eV": null, "band_gap_with_spin_orbit_eV": null}, "structure": {"cell": {"a": 6.759, "c": 16.721}, "sites": [["Na", "3a", 0, 0, 0], ["Na", "9e", 0.5, 0, 0], ["Zn", "3b", 0, 0, 0.5], ["Np", "9d", 0.5, 0, 0.5], ["N", "6c", 0, 0, 0.2299], ["N", "18h", 0.1535, 0.8465, 0.1042]], "relaxed_in": "r²SCAN", "starting_structure": "a calculated one from the Alexandria database"}, "ground_state": {"method": "r²SCAN", "program": "dft", "energy_above_hull_meV_per_atom": 76, "band_gap_eV": 0.95, "band_gap_with_spin_orbit_eV": 0.69, "magnetic_order": "ferrimagnetic", "kind_of_order_is_decided_in_this_method": false}, "notes_on_the_results": {"notes": ["HSE06 with spin–orbit coupling isn't set up here for magnets. The change that the coupling makes in r²SCAN would leave a gap of 1.67 eV, but what it does to this partly filled shell there needn't hold in HSE06.", "The remaining notes are on the crystal's structure and ground state.", "The magnetic order is undecided, since the lowest states are too close to rank with confidence."]}, "run_times": {"this_property": ["HSE06 single point with band energies, 2 runs (16 atoms, 3×3×3 k-mesh, bands at 5 k-points, spin-polarised): 2.1 to 3.1 min each on 16 vCPUs (Intel Xeon).", "PBEsol+U single point, 2 runs (16 atoms, 16 k-points, spin-polarised): 21 to 46 s each on 4 vCPUs (Intel Xeon).", "PBEsol+U search for the lowest filling of the orbitals (16 atoms, 16 k-points, spin-polarised, light settings): 39 s on 4 vCPUs (Intel Xeon).", "Together these used 91 vCPU-minutes."]}}